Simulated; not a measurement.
{"formula": "ScHfNb", "space_group": "P4/nmm", "property": "electric field gradients and quadrupole couplings", "method": {"name": "r²SCAN", "program": "dft", "known_error": "These runs use the DFT code's usual PAW data, as the ground state did."}, "notes": ["The gradients are for atoms at rest. Vzz is the tensor's principal value of largest size. A coupling is the size of eQVzz/h, for the isotope's tabulated quadrupole moment Q (Stone, IAEA, INDC(NDS)-0833, 2021).", "Spin–orbit coupling is left out, which can move the gradients at and beside Hf. In our tests it moved some heavy elements' by next to nothing, and Bi's in Bi₂Se₃ by over half.", "The gradients are those of the magnetic state, whose order, uneven filling of the orbitals or slight distortion can give a site a gradient or an asymmetry that the structure's symmetry forbids. Where it makes a site's atoms differ, the largest is given. An NQR line leaves out the hyperfine field of that order, which would split it.", "The remaining notes are on the crystal's structure and ground state.", "r²SCAN can give a metal moments that are too large, or that the real one lacks, and can choose the wrong order."], "caution": "Some of these results are doubtful; see the notes after them.", "values": {"sites": {"Sc": {"Vzz_1e21_V_per_m2": 0.73, "asymmetry": 0.0, "isotope": "45Sc", "quadrupole_coupling_size_MHz": 3.89, "highest_NQR_line_MHz": 0.834}, "Hf": {"Vzz_1e21_V_per_m2": 0.87, "asymmetry": 0.0, "isotope": "177Hf", "quadrupole_coupling_size_MHz": 70.8, "highest_NQR_line_MHz": 15.2}, "Nb": {"Vzz_1e21_V_per_m2": 5.1, "asymmetry": 0.0, "Vzz_axis": "along c", "isotope": "93Nb", "quadrupole_coupling_size_MHz": 39.5, "highest_NQR_line_MHz": 6.58}}}, "structure": {"origin_choice": 2, "cell": {"a": 3.376, "c": 11.418}, "sites": [["Sc", "2c", 0.25, 0.25, 0.0951], ["Hf", "2c", 0.25, 0.25, 0.7181], ["Nb", "2c", 0.25, 0.25, 0.4355]], "relaxed_in": "r²SCAN", "starting_structure": "a calculated one from the Alexandria database"}, "ground_state": {"method": "r²SCAN", "program": "dft", "energy_above_hull_meV_per_atom": 75, "magnetic_order": "ferromagnetic", "kind_of_order_is_decided_in_this_method": false}, "notes_on_the_results": {"notes": ["At Sc and Hf, a coarser mesh of k-points may change the gradient by up to a quarter, or by 0.04 × 10²¹ V/m² where it is small.", "The remaining notes are on the crystal's structure and ground state.", "The magnetic order is undecided, since the lowest states are too close to rank with confidence."]}, "run_times": {"this_property": ["r²SCAN single point with electric field gradients (6 atoms, 2,890 k-points, spin-polarised): 1.9 min on 4 vCPUs (Intel Xeon).", "r²SCAN single point with electric field gradients on a coarser k-mesh as a check (6 atoms, 1,352 k-points, spin-polarised): 2.4 min on 4 vCPUs (Intel Xeon).", "Together these used 17 vCPU-minutes."]}}